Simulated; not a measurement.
{"material": "amorphous Ge₃₁S₃₆Se₃₃", "family": "infrared chalcogenide glasses", "design": {"base": "Se", "second": "Ge", "second_percent": 31, "third": "S", "third_percent": 36, "fourth": null, "fourth_percent": 0}, "nominal_atomic_percent": {"Ge": 31.0, "S": 36.0, "Se": 33.0}, "method": "One cell of this glass, which learned potentials quenched from the melt and DFT then relaxed. One cell's values scatter about the glass's. The melts were cooled under a load, which was chosen to bring six trial glasses near their measured densities. So fast a quench leaves more disorder than a real glass has, and the composition may really crystallise or unmix. VASP then calculated the cells in r²SCAN+rVV10 at one k-point, without spin. A cell counts as relaxed if no force is over 0.15 eV/Å. A learned potential proposes how the ions follow a strain or a field, and directions in which it slides are pinned. That can leave one cell's modulus a fifth too high. The moduli are Voigt's averages, an upper bound. Neighbours are counted within 0.4 Å of the sum of their covalent radii but not across four-membered rings, and their means are over the atoms. The mean bond length averages each kind of bond's median. The formation energy is from the elements' crystals and molecules, whose runs had their own cutoff and k-meshes, with no correction. The electrons' responses are plain r²SCAN's. The spectrum is of independent electrons on a finer mesh, with the empty bands raised by HSE06's shift. Tauc's line is fitted where α is 100,000 to 400,000 per cm. The index is at 1550 nm, from that spectrum alone. The index leaves out the defects' absorption, below the Tauc gap or under 0.25 eV in r²SCAN. A nearly gapless cell's index can be a fifth from the others'.", "check_against_measurements": {"summary": "Against measurements on chalcogenide films and glasses, this method's mean error, and its root-mean-square error in a change, were: density 3% low and 4% (32 cases, and 1 with no value); Young's modulus 14% low and 20% (32 cases); index 7% high and 11% (18 cases); dielectric constant κ 4% high and 24% (8 cases, and 2 with no value); Tauc gap 22% low and 29% (27 cases). Over amorphous materials of all sorts, they were 1% high and 2% for 50 bond lengths, and 1% high and 13% for 53 coordination numbers. Between like materials the Tauc gap did no better than predicting no change. There were too few cases to judge dielectric constant κ. No formation energy or thermal conductivity was compared.", "properties": {"density": {"bar": "met", "least_change_taken_as_resolved": "10%"}, "Young's modulus": {"bar": "missed, with an error in a change of 20%, against a bar of 13% and 44% for predicting no change", "least_change_taken_as_resolved": "22%"}, "refractive index": {"bar": "missed, with an error in a change of 11%, against a bar of 3.5% and 22% for predicting no change", "least_change_taken_as_resolved": "13%"}, "mean bond length": {"bar": "missed, with an error in a change of 2.7% among films, against a bar of 2% and 22% for predicting no change", "least_change_taken_as_resolved": "4%"}, "mean coordination number": {"bar": "missed, with an error in a change of 13% (15% among films), against a bar of 10% and 69% for predicting no change", "least_change_taken_as_resolved": "17%"}}, "failed": {"Tauc gap, between like materials": "an error in a change of 29%, against a bar of 9% and 24% for predicting no change"}}, "atoms_in_the_cell": {"Ge": 31, "S": 36, "Se": 33}, "density_g_per_cm3": 3.425, "youngs_modulus_gpa": 16.057, "mean_coordination": 2.62, "mean_bond_length_angstrom": 2.3, "formation_energy_ev_per_atom": -0.22, "bulk_modulus_gpa": 11.349, "shear_modulus_gpa": 6.351, "failures": [], "structure_from_the_learned_potential": {"cubic_cell_side_angstrom": 14.143, "positions_angstrom": {"Ge": [[2.332, 9.56, 13.805], [5.574, 7.615, 7.691], [8.789, 9.332, 14.124], [5.641, 10.226, 0.964], [12.515, 8.595, 7.186], [8.347, 6.129, 9.295], [10.732, 6.723, 10.863], [8.297, 9.934, 3.295], [11.527, 10.498, 4.415], [12.057, 2.661, 5.471], [7.351, 0.276, 10.521], [6.663, 3.85, 0.105], [11.299, 0.009, 4.653], [6.405, 3.724, 3.3], [4.658, 6.078, 5.935], [13.681, 1.077, 13.024], [0.121, 11.978, 0.049], [2.989, 11.457, 8.197], [0.577, 2.161, 9.755], [10.54, 7.48, 2.316], [10.411, 14.111, 11.15], [8.747, 2.146, 5.294], [6.819, 3.533, 11.05], [3.017, 8.528, 10.407], [1.971, 14.075, 7.079], [13.412, 4.09, 11.504], [2.079, 5.723, 4.407], [13.133, 11.318, 11.064], [12.785, 6.049, 4.621], [4.313, 1.661, 1.563], [7.429, 11.853, 12.217]], "S": [[9.031, 10.352, 12.144], [11.61, 1.876, 3.426], [1.841, 11.501, 12.82], [3.552, 9.796, 1.504], [12.063, 8.983, 2.886], [10.197, 3.447, 6.395], [3.667, 13.316, 4.094], [9.232, 10.894, 1.498], [5.592, 4.689, 12.477], [8.374, 13.919, 12.532], [3.299, 7.998, 12.587], [11.709, 8.737, 10.482], [0.492, 7.304, 4.641], [1.288, 4.157, 10.516], [1.534, 2.024, 7.761], [6.275, 1.672, 0.481], [6.791, 12.311, 10.095], [5.717, 11.956, 13.637], [10.34, 7.753, 0.075], [6.796, 2.597, 6.325], [12.335, 11.638, 13.174], [0.433, 8.89, 0.64], [10.967, 9.324, 8.677], [8.553, 6.935, 11.355], [2.815, 2.668, 0.225], [13.865, 3.218, 13.519], [12.618, 0.683, 6.368], [13.04, 10.445, 6.022], [6.866, 4.498, 9.051], [13.619, 4.201, 5.662], [6.081, 5.234, 1.734], [2.832, 4.913, 6.384], [7.813, 7.574, 7.691], [0.376, 10.617, 1.793], [10.486, 5.551, 9.004], [5.643, 1.636, 10.649]], "Se": [[9.036, 3.12, 11.853], [11.303, 0.979, 13.052], [9.346, 10.587, 5.316], [3.899, 10.702, 10.233], [12.406, 2.726, 9.826], [6.773, 4.708, 5.54], [4.192, 13.426, 7.625], [12.201, 5.862, 12.489], [0.28, 0.042, 0.855], [0.364, 7.507, 7.942], [0.802, 12.365, 8.248], [2.531, 4.674, 1.021], [8.415, 7.556, 3.31], [3.663, 13.485, 1.945], [4.475, 6.82, 9.622], [11.748, 5.447, 2.556], [12.041, 12.482, 3.216], [0.707, 8.047, 10.224], [1.596, 14.1, 4.727], [1.137, 4.174, 2.867], [11.156, 7.099, 5.938], [9.059, 13.96, 5.448], [4.032, 6.984, 3.846], [3.104, 9.829, 6.479], [8.957, 4.214, 13.953], [11.239, 12.404, 9.87], [9.21, 1.198, 9.42], [5.434, 9.765, 6.742], [8.55, 2.81, 3.037], [6.098, 10.709, 3.268], [4.466, 2.516, 3.757], [6.649, 8.346, 0.015], [0.875, 0.292, 11.222]]}}, "structure_relaxed_by_dft": {"cubic_cell_side_angstrom": 14.285, "positions_angstrom": {"Ge": [[2.513, 9.731, 13.911], [5.3, 7.675, 7.7], [8.977, 9.499, 14.258], [5.805, 10.305, 1.011], [12.489, 8.491, 7.338], [8.082, 6.174, 9.518], [10.616, 6.698, 10.903], [8.498, 10.01, 3.299], [11.767, 10.487, 4.508], [12.147, 2.681, 5.361], [7.479, 0.269, 10.708], [6.805, 3.756, 0.314], [11.642, 14.197, 4.753], [6.381, 3.674, 3.721], [4.768, 6.194, 5.798], [13.727, 1.055, 13.237], [0.275, 12.122, 0.022], [2.894, 11.678, 8.153], [0.552, 2.154, 9.847], [10.722, 7.589, 2.26], [10.955, 0.388, 10.785], [8.775, 1.789, 5.846], [6.791, 3.507, 11.277], [2.799, 8.813, 10.415], [2.046, 0.103, 7.112], [13.328, 4.006, 11.641], [2.236, 6.084, 4.093], [13.903, 12.068, 11.003], [12.979, 6.078, 4.559], [4.321, 1.649, 1.732], [7.542, 12.099, 12.438]], "S": [[9.158, 10.576, 12.318], [11.667, 1.711, 3.401], [2.166, 11.786, 13.106], [3.718, 9.782, 1.501], [12.248, 9.099, 2.828], [10.318, 3.38, 6.409], [3.776, 13.547, 4.266], [9.408, 11.041, 1.528], [5.682, 4.624, 12.849], [8.38, 14.161, 12.724], [3.401, 8.254, 12.528], [11.538, 8.741, 10.587], [0.469, 7.427, 4.55], [1.015, 4.231, 10.579], [1.641, 2.172, 7.925], [6.322, 1.614, 0.71], [6.838, 12.448, 10.319], [5.795, 12.02, 13.847], [10.56, 7.929, 0.014], [7.257, 1.72, 7.391], [12.817, 11.734, 13.037], [0.579, 9.047, 0.546], [10.874, 9.289, 8.75], [8.49, 6.895, 11.594], [2.766, 2.489, 0.335], [13.932, 3.227, 13.653], [12.993, 0.831, 6.337], [13.212, 10.288, 6.199], [6.574, 4.58, 9.328], [13.805, 4.159, 5.381], [6.523, 5.134, 2.013], [2.872, 4.994, 5.977], [7.525, 7.768, 8.068], [0.47, 10.717, 1.752], [10.212, 5.577, 9.042], [5.695, 1.592, 10.857]], "Se": [[9.056, 3.083, 11.935], [11.42, 0.67, 13.126], [9.574, 10.546, 5.355], [3.811, 10.917, 10.188], [12.433, 2.538, 9.896], [6.807, 5.017, 5.604], [4.221, 13.591, 7.645], [12.041, 5.732, 12.544], [0.354, 0.047, 0.876], [14.174, 7.283, 8.513], [0.739, 12.698, 8.131], [3.022, 4.658, 0.546], [8.615, 7.636, 3.27], [3.737, 13.605, 2.103], [3.813, 6.938, 9.397], [11.827, 5.509, 2.524], [12.507, 12.471, 3.429], [0.389, 8.726, 10.323], [1.737, 0.17, 4.769], [1.341, 5.283, 2.029], [11.31, 6.962, 5.972], [9.549, 13.823, 5.734], [4.146, 7.466, 3.889], [2.944, 10.038, 6.435], [9.087, 4.01, 14.121], [11.852, 12.771, 9.778], [9.078, 1.212, 9.224], [5.253, 9.859, 6.785], [8.051, 2.023, 3.593], [6.278, 10.764, 3.325], [4.188, 2.783, 3.794], [6.869, 8.434, 0.095], [0.935, 0.367, 11.417]]}}, "run_times": ["melt and quench on a learned NEP in LAMMPS, and an anneal on PET-MAD-S 1.6, 6 runs (100 atoms): 1,462 to 1,557 s each on 4 vCPUs (AMD EPYC).", "r²SCAN+rVV10 relaxation in VASP, 6 runs (100 atoms): 245 to 1,588 s each on 16 vCPUs (AMD EPYC, Intel Xeon).", "r²SCAN response to a field in VASP, 4 runs (100 atoms): 1,037 to 2,766 s each on 16 vCPUs (AMD EPYC, Intel Xeon).", "r²SCAN+rVV10 force constants in VASP, 3 runs (100 atoms): 612 to 653 s each on 16 vCPUs (AMD EPYC, Intel Xeon).", "r²SCAN+rVV10 elastic constants in VASP, 6 runs (100 atoms): 844 to 1,709 s each on 16 vCPUs (AMD EPYC, Intel Xeon).", "HSE06 levels in VASP, 4 runs (100 atoms): 148 to 227 s each on 16 vCPUs (AMD EPYC, Intel Xeon).", "r²SCAN optical spectrum in VASP, 4 runs (100 atoms): 625 to 1,008 s each on 16 vCPUs (AMD EPYC, Intel Xeon)."]}